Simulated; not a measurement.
{"material": "amorphous SiO₂/largely crystalline HfO₂ with an oxide layer of 75% Sr and 25% Ca", "family": "dipole layers between amorphous silica and largely crystalline hafnia", "design": {"dopant": "Sr", "codopant": "Ca", "share": 25}, "added_cations_1e14_per_cm2": {"Ca": 1.81, "Sr": 5.44}, "method": "Learned potentials made this structure. NEP89 quenched the two films, and PET-MAD relaxed them, and then, with every mass set to 25 u, melted the middle of the stack at 5000 K, held it at 3200 K for 4.5 ps, cooled it to 1400 K in 9 ps and then to 100 K, and relaxed it. r²SCAN at 500 eV (PAW, Γ point, dipole correction) then relaxed it for up to 12 steps, towards 0.12 eV/Å. Atoms tagged 0 stayed where the potentials put them, and those tagged 2 moved as one body. The undoped stacks' and crystalline oxides' values were calculated beforehand in the DFT code, with the same PAW files. A threshold shift is the vacuum step of a blank, which is the same stack with a layer of HfO₂, less this stack's.", "check_against_measurements": "This method missed its check: for six elements, differences between mean shifts were 0.32 V off, where 0.25 was allowed and predicting no change gives 0.44. That supports a large change's direction, and not its size. The other quantities are unchecked. No measured shift was compared for Ca. Measured with Sr alone, in other stacks: the most negative of five caps of unknown dose (Kirsch et al., Applied Physics Letters, 2008), whose shifts were 0.25 to 0.6 V in size (Sivasubramani et al., VLSI Symposium 2007).", "limits": "There is no silicon channel, gate metal or fixed charge, and the layer was put at the interface by hand. The potentials have no explicit long-range electrostatics. PET-MAD's energies favour large dipoles more than r²SCAN's do, so it probably exaggerates differences between layers. The slab's free faces can set its gap. The melt's height is fixed by an assumed volume for each oxide, which the added thickness mostly repeats.", "note": "This is one small glass. Its step scatters from glass to glass by 0.6 to 1.2 V, depending on the layer, so only the mean of many is a prediction. A state's shares are as the DFT code divides it among the atoms, and another division would give other shares.", "zero_of_the_shifts": "The blank only adds HfO₂ to HfO₂, which should shift nothing, yet its vacuum step lies 0.26 ± 0.05 V from that of the stack with no layer, for an unknown cause. So the zero of these shifts is unsure by about that much, and those from the blank were mostly more negative than the measured ones.", "threshold_shift_of_all_cells_V": {"mean": -1.085, "standard_error": 0.088, "cells": 127, "mean_from_the_stack_with_no_layer": -0.816}, "r2SCAN": {"vacuum_step_hafnia_less_silica_eV": -1.185, "slab_gap_eV": 3.566, "highest_filled_state_shares": {"O": 0.95, "Si": 0.03, "Hf": 0.0, "Sr": 0.02, "Ca": 0.0}, "lowest_empty_state_shares": {"O": 0.39, "Si": 0.0, "Hf": 0.6, "Sr": 0.0, "Ca": 0.01}, "threshold_shift_V": -0.4, "largest_force_left_eV_per_angstrom": 0.242, "dopants": {"Ca": {"effective_coordination_number": 3.99, "oxygen_bond_angstrom": 2.233, "share_of_its_oxygens_on_Si": 0.38, "share_of_its_oxygens_on_Hf": 0.62}, "Sr": {"effective_coordination_number": 5.02, "oxygen_bond_angstrom": 2.502, "share_of_its_oxygens_on_Si": 0.7, "share_of_its_oxygens_on_Hf": 0.39}}, "Si_O_Si_bridges": 41, "oxygens_on_one_Si": 14, "O_O_bonds": 0}, "structure_from_the_learned_potentials": {"cell_angstrom": [10.5, 10.5, 29.0], "elements": "O O Si O O O O Si O O O Si O O O Si O Si Si O O O O O O O Si O Si Si O O O Si O O Si O Si O Si O O O O Si O O Si O Si O O O O Si O O Si O O Si Si O O Si Si O Si Si O O O Hf O Hf O Hf Hf Hf Hf Hf O O O O O Hf O O O O O O O Hf O Hf O Hf O Hf O O Hf O Hf O Hf O O O Hf O O O O Hf O O O O O Hf O Hf Hf O O O Hf O Hf O O O O Hf O Hf O O O O O Sr O Ca Ca O O Sr O Sr Sr O O Sr Sr O", "tags": "0111011001111001111101001101100101010000011001100000110001111011000011011112221212222212111212112221222111221211112221221212112112111111222221211111111111111111", "positions_angstrom": [[8.967, 6.445, 8.337], [9.437, 9.707, 17.608], [2.7, 3.888, 12.118], [4.897, 6.78, 9.922], [9.405, 0.626, 8.223], [9.284, 8.349, 12.508], [9.065, 4.934, 10.404], [9.169, 3.607, 6.468], [5.308, 5.463, 5.509], [5.73, 4.723, 13.636], [5.773, 9.249, 9.71], [6.143, 8.46, 15.307], [5.501, 8.17, 12.029], [7.286, 8.563, 8.101], [1.901, 3.538, 7.75], [10.183, 7.995, 13.933], [7.067, 1.125, 9.36], [2.071, 4.325, 9.166], [8.652, 1.022, 9.654], [2.887, 9.594, 9.9], [4.008, 9.13, 7.59], [3.653, 4.709, 9.261], [6.119, 5.39, 7.942], [0.86, 5.498, 9.01], [3.639, 9.91, 12.952], [6.078, 9.558, 14.07], [3.455, 10.267, 8.585], [9.097, 2.385, 10.402], [9.805, 9.248, 11.21], [6.698, 5.622, 6.39], [3.082, 10.198, 5.428], [8.73, 10.412, 10.834], [2.336, 0.606, 7.761], [8.861, 9.868, 16.021], [7.866, 4.524, 6.043], [2.076, 2.802, 13.149], [9.377, 0.523, 6.596], [7.292, 7.122, 6.034], [1.704, 3.716, 6.147], [3.676, 7.601, 5.294], [1.979, 0.696, 6.166], [0.742, 9.766, 11.536], [8.338, 0.785, 15.562], [3.804, 6.419, 7.474], [4.608, 0.813, 9.108], [5.727, 3.401, 12.625], [5.711, 0.35, 11.625], [8.884, 2.026, 6.144], [8.414, 7.812, 9.011], [9.402, 3.874, 8.053], [4.685, 5.792, 8.665], [0.396, 0.261, 6.019], [1.928, 3.519, 10.588], [2.539, 5.414, 12.513], [2.661, 4.949, 5.584], [9.754, 5.168, 8.958], [0.123, 4.007, 5.786], [9.042, 3.916, 12.749], [5.182, 9.704, 12.691], [4.267, 3.36, 11.865], [7.444, 7.367, 10.329], [7.172, 8.71, 6.467], [8.521, 3.644, 11.282], [6.067, 2.179, 13.575], [8.358, 9.813, 6.098], [4.127, 9.036, 5.973], [3.829, 6.07, 5.891], [2.122, 2.226, 5.59], [5.919, 7.888, 10.48], [5.837, 0.32, 10.003], [5.762, 9.239, 5.801], [9.712, 8.416, 9.757], [9.95, 9.258, 14.997], [7.404, 3.155, 18.204], [0.425, 1.708, 19.597], [3.879, 9.527, 22.171], [0.377, 5.646, 23.651], [2.126, 1.691, 23.274], [5.457, 4.867, 15.631], [7.374, 4.283, 22.181], [5.725, 5.787, 19.583], [2.127, 6.943, 23.279], [9.117, 5.693, 21.7], [7.379, 8.091, 23.706], [9.115, 0.443, 21.688], [0.377, 8.089, 23.702], [4.022, 10.008, 20.002], [0.376, 4.28, 22.176], [7.316, 9.873, 19.918], [2.502, 7.558, 19.004], [7.334, 4.421, 20.022], [5.63, 8.413, 21.89], [0.059, 6.911, 19.148], [2.126, 5.692, 21.696], [1.223, 7.782, 13.641], [0.725, 8.584, 18.157], [7.374, 2.838, 23.704], [7.376, 9.529, 22.171], [9.123, 3.167, 21.888], [9.06, 5.68, 19.594], [9.126, 8.413, 21.887], [0.376, 9.528, 22.173], [7.371, 0.396, 23.646], [9.098, 4.474, 18.013], [3.512, 7.736, 17.189], [0.364, 9.705, 19.968], [9.122, 1.692, 23.274], [5.625, 3.166, 21.89], [2.285, 0.659, 19.45], [5.628, 5.695, 21.698], [2.222, 2.052, 17.836], [4.153, 3.299, 16.093], [0.337, 3.164, 18.058], [4.965, 8.937, 16.334], [3.878, 0.393, 23.644], [2.128, 3.164, 21.885], [0.377, 2.836, 23.697], [9.151, 0.627, 19.494], [5.624, 0.444, 21.686], [3.877, 8.088, 23.702], [5.604, 4.474, 18.045], [2.127, 8.413, 21.887], [7.495, 6.872, 19.386], [5.628, 6.942, 23.284], [5.953, 1.581, 17.819], [3.719, 3.439, 18.131], [5.625, 1.689, 23.274], [0.325, 4.473, 20.063], [3.811, 4.832, 19.956], [0.369, 0.396, 23.644], [5.643, 0.842, 19.68], [0.526, 3.227, 16.083], [1.907, 5.814, 19.631], [1.55, 7.631, 16.604], [2.024, 4.602, 18.045], [7.467, 1.868, 19.871], [7.374, 5.646, 23.662], [9.126, 6.944, 23.283], [3.874, 2.836, 23.704], [3.877, 4.28, 22.178], [2.124, 0.441, 21.691], [9.074, 1.961, 17.911], [3.877, 5.646, 23.653], [3.87, 6.082, 16.175], [2.204, 9.914, 17.881], [7.744, 6.247, 12.933], [7.027, 3.626, 16.143], [6.131, 1.341, 15.541], [6.817, 8.544, 18.246], [6.26, 6.886, 15.044], [6.862, 3.694, 11.414], [1.502, 5.709, 14.888], [9.529, 6.626, 14.467], [2.277, 1.799, 15.326], [8.989, 2.994, 14.874], [3.965, 2.064, 19.65], [7.533, 8.873, 16.108], [2.508, 7.88, 11.682], [2.382, 0.926, 11.404], [5.025, 7.25, 18.505]]}, "structure_after_r2SCAN": {"cell_angstrom": [10.5, 10.5, 29.0], "elements": "O O Si O O O O Si O O O Si O O O Si O Si Si O O O O O O O Si O Si Si O O O Si O O Si O Si O Si O O O O Si O O Si O Si O O O O Si O O Si O O Si Si O O Si Si O Si Si O O O Hf O Hf O Hf Hf Hf Hf Hf O O O O O Hf O O O O O O O Hf O Hf O Hf O Hf O O Hf O Hf O Hf O O O Hf O O O O Hf O O O O O Hf O Hf Hf O O O Hf O Hf O O O O Hf O Hf O O O O O Sr O Ca Ca O O Sr O Sr Sr O O Sr Sr O", "tags": "0111011001111001111101001101100101010000011001100000110001111011000011011112221212222212111212112221222111221211112221221212112112111111222221211111111111111111", "positions_angstrom": [[8.967, 6.445, 8.337], [9.907, 10.221, 17.326], [2.668, 3.975, 12.046], [4.919, 6.808, 9.906], [9.405, 0.626, 8.223], [9.467, 8.383, 12.439], [9.028, 4.933, 10.388], [9.169, 3.607, 6.468], [5.308, 5.463, 5.509], [5.948, 4.932, 13.417], [5.813, 9.282, 9.689], [6.612, 8.802, 15.061], [5.467, 8.284, 11.992], [7.286, 8.563, 8.101], [1.901, 3.538, 7.75], [10.455, 8.07, 13.808], [7.088, 1.155, 9.243], [2.064, 4.333, 9.152], [8.65, 1.024, 9.622], [2.93, 9.597, 9.908], [4.008, 9.13, 7.59], [3.64, 4.729, 9.256], [6.119, 5.39, 7.942], [0.86, 5.498, 9.01], [3.816, 10.085, 13.046], [6.502, 9.796, 13.769], [3.455, 10.267, 8.585], [9.124, 2.375, 10.361], [9.863, 9.317, 11.128], [6.698, 5.622, 6.39], [3.082, 10.198, 5.428], [8.689, 10.402, 10.794], [2.336, 0.606, 7.761], [9.326, 10.227, 15.752], [7.866, 4.524, 6.043], [2.122, 2.864, 13.087], [9.377, 0.523, 6.596], [7.292, 7.122, 6.034], [1.704, 3.716, 6.147], [3.676, 7.601, 5.294], [1.979, 0.696, 6.166], [0.77, 9.919, 11.4], [8.955, 1.136, 15.151], [3.804, 6.419, 7.474], [4.608, 0.813, 9.108], [5.678, 3.541, 12.532], [5.791, 0.487, 11.531], [8.884, 2.026, 6.144], [8.414, 7.812, 9.011], [9.402, 3.874, 8.053], [4.685, 5.792, 8.665], [0.396, 0.261, 6.019], [1.896, 3.531, 10.56], [2.463, 5.498, 12.423], [2.661, 4.949, 5.584], [9.754, 5.168, 8.958], [0.123, 4.007, 5.786], [8.98, 3.907, 12.677], [5.317, 9.864, 12.629], [4.254, 3.62, 11.738], [7.459, 7.392, 10.346], [7.172, 8.71, 6.467], [8.477, 3.601, 11.218], [5.656, 2.336, 13.562], [8.358, 9.813, 6.098], [4.127, 9.036, 5.973], [3.829, 6.07, 5.891], [2.122, 2.226, 5.59], [5.93, 7.929, 10.478], [5.882, 0.36, 9.929], [5.762, 9.239, 5.801], [9.728, 8.436, 9.712], [10.295, 9.358, 14.831], [7.991, 3.7, 17.861], [0.915, 2.338, 19.374], [4.439, 10.184, 21.87], [0.938, 6.303, 23.349], [2.686, 2.348, 22.973], [5.965, 5.237, 15.41], [7.935, 4.94, 21.88], [6.297, 6.361, 19.279], [2.688, 7.6, 22.978], [9.677, 6.351, 21.398], [7.939, 8.748, 23.404], [9.675, 1.1, 21.386], [0.937, 8.746, 23.4], [4.559, 10.665, 19.678], [0.937, 4.937, 21.875], [7.93, 10.486, 19.697], [3.005, 8.254, 18.717], [7.91, 5.05, 19.739], [6.19, 9.07, 21.589], [0.58, 7.55, 18.85], [2.686, 6.35, 21.394], [1.49, 7.942, 13.489], [1.258, 9.207, 17.827], [7.935, 3.495, 23.402], [7.937, 10.186, 21.87], [9.684, 3.824, 21.586], [9.578, 6.312, 19.278], [9.686, 9.07, 21.586], [0.936, 10.185, 21.871], [7.932, 1.053, 23.344], [9.619, 5.052, 17.714], [4.029, 8.172, 16.899], [0.951, 10.345, 19.655], [9.683, 2.35, 22.972], [6.185, 3.824, 21.588], [2.777, 1.264, 19.174], [6.188, 6.352, 21.396], [2.756, 2.739, 17.732], [4.625, 3.799, 15.949], [0.883, 3.779, 17.857], [5.41, 9.349, 16.022], [4.438, 1.05, 23.343], [2.689, 3.821, 21.583], [0.937, 3.494, 23.395], [9.67, 1.215, 19.196], [6.184, 1.101, 21.384], [4.438, 8.745, 23.4], [6.2, 5.013, 17.741], [2.687, 9.071, 21.586], [8.02, 7.486, 18.989], [6.189, 7.599, 22.982], [6.674, 1.841, 17.491], [4.191, 4.165, 17.893], [6.185, 2.346, 22.973], [0.861, 5.121, 19.77], [4.342, 5.509, 19.644], [0.929, 1.053, 23.342], [6.168, 1.505, 19.381], [1.223, 3.773, 15.914], [2.402, 6.51, 19.356], [2.088, 8.19, 16.328], [2.489, 5.321, 17.761], [8.018, 2.514, 19.556], [7.934, 6.304, 23.36], [9.686, 7.601, 22.982], [4.434, 3.493, 23.402], [4.437, 4.937, 21.876], [2.684, 1.098, 21.39], [9.657, 2.521, 17.561], [4.437, 6.303, 23.352], [4.386, 6.467, 16.017], [2.621, 10.657, 17.511], [8.098, 6.283, 12.76], [7.559, 3.972, 15.806], [6.766, 1.673, 15.254], [7.19, 9.248, 18.049], [6.747, 7.22, 14.834], [6.834, 3.549, 11.317], [1.978, 6.021, 14.894], [9.878, 6.675, 14.364], [2.992, 2.107, 15.222], [9.765, 3.36, 14.737], [4.627, 2.777, 19.338], [7.921, 9.353, 15.897], [2.658, 7.876, 11.546], [2.486, 0.962, 11.444], [5.508, 7.823, 18.281]]}, "run_times": ["melt and quench of 2 cells with the learned potential PET-MAD, 64 runs (160 atoms): 2,532 to 5,174 s each on 4 vCPUs (AMD EPYC, Intel Xeon).", "r²SCAN relaxation, 127 runs (160 atoms): 103 to 1,049 s each on 16 vCPUs (AMD EPYC, Intel Xeon).", "HSE06 single point, 4 runs (160 atoms): 415 to 643 s each on 16 vCPUs (AMD EPYC)."]}